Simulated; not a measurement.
{"formula": "NbCrGaC", "space_group": "P-3m1", "property": "electric field gradients and quadrupole couplings", "method": {"name": "r²SCAN", "program": "dft", "known_error": "In our tests on 74 crystals, none a known magnet or with a U, 83 quadrupole couplings lay typically 10% from the measured ones, but small ones can be far off, and in four salts with nearly degenerate d orbitals Fe's Mössbauer splittings were mostly 1.6 to 3 times too large."}, "notes": ["The gradients are for atoms at rest. Vzz is the tensor's principal value of largest size. A coupling is the size of eQVzz/h, for the isotope's tabulated quadrupole moment Q (Stone, IAEA, INDC(NDS)-0833, 2021). A site's number counts its element's sites in the structure's order.", "The gradients are those of the magnetic state, whose order, uneven filling of the orbitals or slight distortion can give a site a gradient or an asymmetry that the structure's symmetry forbids. Where it makes a site's atoms differ, the largest is given. An NQR line leaves out the hyperfine field of that order, which would split it.", "The remaining notes are on the crystal's structure and ground state.", "r²SCAN puts the magnetic metals Cr, Fe and Co too low in energy beside many of their compounds, so one that has been made can seem unstable, most of all where that element is among its competing phases.", "r²SCAN can give a metal moments that are too large, or that the real one lacks, and can choose the wrong order."], "caution": "Some of these results are doubtful; see the notes after them.", "structure": {"cell": {"a": 3.075, "c": 13.09}, "sites": [["Nb", "2d", "1/3", "2/3", 0.0954], ["Cr", "2d", "1/3", "2/3", 0.4244], ["Ga", "2d", "1/3", "2/3", 0.7351], ["C", "1a", 0, 0, 0], ["C", "1b", 0, 0, 0.5]], "relaxed_in": "r²SCAN", "starting_structure": "a calculated one from the Open Quantum Materials Database"}, "values": {"sites": {"Nb": {"Vzz_1e21_V_per_m2": 2.27, "asymmetry": 0.0, "isotope": "93Nb", "quadrupole_coupling_size_MHz": 17.6, "highest_NQR_line_MHz": 2.93}, "Cr": {"Vzz_1e21_V_per_m2": 1.0, "asymmetry": 0.0, "isotope": "53Cr", "quadrupole_coupling_size_MHz": 3.61, "highest_NQR_line_MHz": 1.81}, "Ga": {"Vzz_1e21_V_per_m2": -14.3, "asymmetry": 0.0, "Vzz_axis": "along c", "isotope": "69Ga", "quadrupole_coupling_size_MHz": 59.1, "highest_NQR_line_MHz": 29.5}, "C1": {"Vzz_1e21_V_per_m2": 0.36, "asymmetry": 0.0}, "C2": {"Vzz_1e21_V_per_m2": 0.19, "asymmetry": 0.0}}}, "ground_state": {"method": "r²SCAN", "program": "dft", "energy_above_hull_meV_per_atom": 55, "magnetic_order": "antiferromagnetic"}, "notes_on_the_results": {"notes": ["By Löwdin's projections, Ga's p orbital along the axis of Vzz holds 0.99 electrons, and the two across it 0.63 each on average. These counts move charge from anions to cations, so they compare only between sites with like neighbours, and to about 0.03 electron. In our tests such counts followed large changes of a gradient, but not always those of about 10%.", "At Nb, Cr, C1 and C2, a coarser mesh of k-points may change the gradient by up to a quarter, or by 0.04 × 10²¹ V/m² where it is small."]}, "run_times": {"this_property": ["r²SCAN single point with electric field gradients, 2 runs (8 atoms, spin-polarised): 59 s (1,764 k-points) and 80 s (4,500 k-points) on 16 vCPUs (AMD EPYC).", "r²SCAN single point (8 atoms, 972 k-points, spin-polarised): 27 s on 16 vCPUs (AMD EPYC).", "Together these used 44 vCPU-minutes."]}}